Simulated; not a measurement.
{"formula": "Ca2MgO3", "space_group": "P-3m1", "property": "point defect", "of": {"defect": "Mg vacancy"}, "method": {"name": "r²SCAN supercell at one k-point, searched from several starting structures in PBEsol, corrected for its size, and set against HSE06's band edges", "program": "VASP 6.6.1, with our DFT code for the band edges and the permittivity, and pydefect 0.10.1 for the correction", "known_error": "This sort of defect wasn't checked systematically, but donors' levels deeper than 0.1 eV were 0.4 eV from measured ones on average, and anion vacancies' 0.6 eV, and localised holes were up to 0.8 eV too deep; formation energies were 0.5 eV off for Schottky and Frenkel pairs, nearly all in halides, and a like calculation of neutral oxygen vacancies was 0.8 eV off."}, "notes": ["Charges from +4 to −2 were calculated, in a supercell of 54 atoms whose images lie 9.8 Å apart. There, at one mean-value k-point, away from Γ, VASP relaxed 46 defect structures with PBEsol, and then, with r²SCAN, the best at each charge that the defect held. A relaxation stops, often at its first step in the second functional, once it is predicted to gain under 4 meV more in the first or 8 meV in the second, and that gain is counted. One that runs out of steps may have up to 50 meV left. The size correction (after Kumagai and Oba) uses a static permittivity of 13.2 to 13.9 by axis.", "At a charge of 0 or above, the vacancy's holes can bond the anions around it in many ways. So further starting structures brought those anions together, or moved one towards the empty site. The most promising new structures, if any, were also relaxed in r²SCAN, and count where it finds them clearly lower. A still lower one isn't ruled out.", "The remaining notes are on the crystal's structure and ground state.", "The gap in r²SCAN is typically 20 to 30% too narrow, by our tests."], "caution": "Some of these results are doubtful; see the notes after them.", "values": {"host_band_gap_eV": 5.73, "stable_charges": null, "transition_levels": [{"charges": "0/-1", "above_valence_band_eV": null, "below_conduction_band_eV": null}, {"charges": "-1/-2", "above_valence_band_eV": 1.64, "below_conduction_band_eV": 4.09, "kind": "hole localised at the defect"}], "formation_energy_with_fermi_level_at_valence_band_top_eV": {"+2": 3.46, "0": null, "-1": 4.47, "-2": 6.11}, "formation_energy_with_fermi_level_in_mid_gap_eV": 0.38, "growth_for_these_energies": {"favours_the_defect": "most", "chemical_potentials_from_elements_at_0_K_eV": {"Mg": -4.85}, "in_equilibrium_with": ["the phases into which the crystal would decompose, in its place", "O₂ gas at 1000 K and 1 bar", "solid MgO from the Materials Project"]}, "opposite_growth": {"chemical_potentials_from_elements_at_0_K_eV": {"Mg": 0.0}, "in_equilibrium_with": ["the phases into which the crystal would decompose, in its place", "elemental Mg"], "adds_to_formation_energy_eV": 4.84}, "unpaired_electrons": {"-1": 1, "-2": 0}, "capture_of_a_carrier": {"charge_before": -1, "captures": "electron", "zero_phonon_line_eV": 4.09, "relaxation_energy_eV": 1.06, "mean_phonon_energy_meV": 55, "huang_rhys_factor": 19.3, "classical_barrier_to_nonradiative_capture_eV": 2.17, "emission_peak_if_radiative_eV": 3.03, "emission_width_at_300_K_eV": 0.64}}, "structure": {"cell": {"a": 3.257, "c": 7.999}, "sites": [["Ca", "2d", "1/3", "2/3", 0.323], ["Mg", "1a", 0, 0, 0], ["O", "1b", 0, 0, 0.5], ["O", "2d", "1/3", "2/3", 0.8536]], "relaxed_in": "r²SCAN", "starting_structure": "a calculated one from the Open Quantum Materials Database"}, "ground_state": {"method": "r²SCAN", "program": "our DFT code", "energy_above_hull_meV_per_atom": 80, "magnetic_order": "none"}, "notes_on_the_results": {"notes": ["Aligned by the mean electrostatic potential, HSE06's valence-band top lies 0.76 eV below r²SCAN's, and its conduction-band bottom 0.38 eV above r²SCAN's, whose gap is 4.59 eV with the supercell's settings. Unless it is said below, a deep level stays put while those edges move, so its depth changes by that edge's shift.", "The level (0/−1) isn't given: a further hole may well be held like the one before it, but this method can't show how deeply. At the level (−1/−2) the hole is localised on a single O (one with 3 Ca and 2 Mg neighbours). Its energy is taken from the orbital that it empties, in the distorted cell with that orbital filled, since r²SCAN would spread it out, and moves with the valence-band top from r²SCAN to HSE06.", "At a charge of −2, its 6 nearest O (at first 2.22 Å away) move about 0.2 Å outwards. At a charge of +2, one O atom nearby moves 2.0 Å, into the empty site, and then has 2 O at 1.49 Å. At a charge of −1 the defect has the localised hole. 78% of its orbital is on one O. The O's 2 bonds to Mg, of 2.16 Å, lengthen by 0.06 Å, and its 3 bonds to Ca, of 2.21 to 2.31 Å, lengthen by between 0.12 and 0.16 Å.", "At a charge of 0 it or the atoms near it can rearrange, but the best such structure that was found misses being stable by 0.73 eV where it comes nearest: one O atom nearby moves 1.4 Å, and then has 1 O at 1.51 Å.", "These energies put the crystal 80 meV per atom above its competing phases of other formulas, so it is taken as level with them, which narrows the chemical potentials' range or fixes them.", "At a charge of −1 the defect can capture an electron from the conduction-band bottom, which frees 4.09 eV. The atoms then move, by 1.6 amu^½ Å in mass-weighted distance, and give 1.06 eV to phonons, so the emission peaks at 3.03 eV. Of that relaxation, 0.46 eV is the correction for the cell's size, mostly for the ions' polarisation beyond it. The motion and its forces are only those within the cell. By the forces that set off that motion, the phonons' mean energy is 55 meV, and so the Huang–Rhys factor is 19. That makes the band 0.57 eV wide at half its height in the cold, and 0.64 eV at 300 K. The two states' parabolas cross 2.2 eV up, which is the classical barrier to capture without light. Any error in HSE06's gap passes into these energies. Stiff modes rule the phonons' mean energy, so the Huang–Rhys factor is a lower bound. In our tests in GaN, this method's emission peaks were 0.15 to 0.9 eV too low.", "These further numbers aren't settled. A state at a charge of +3 isn't counted, since this method can't put a further, loosely held hole on the same footing as the trapped first one. If it is counted, then by r²SCAN's own states, at +4, +3, +2, +1, 0, −1 and −2, without the trapped one, (0/−1) lies 0.04 eV inside the valence band, (+3/+2) lies 0.06 eV above the valence-band top and (+2/−1) lies 0.45 eV above the valence-band top.", "With the Fermi level at the valence-band top, Ca on Mg's site and a distant vacancy of Ca together cost 0.9 eV less, so there this vacancy may turn into such a pair. By this method a hole also traps itself in the perfect crystal, by 0.40 eV, so no more than the rest of its depth binds it to the defect. Whether a charge more positive than 0 is stable isn't known, since that turns on an energy that this method can't give.", "These numbers aren't settled, and are only for information. The charges that came out stable are +2, −1 and −2. With the Fermi level at the valence-band top, the formation energy came out at 4.57 eV at a charge of +4, 4.03 eV at +1 and 4.39 eV or less at 0. A bound isn't a run's energy, but that of the next charge with a weakly bound carrier added. Counted from the valence-band top, the runs put the level (+2/−1) at 0.34 eV.", "O₂ is taken as no richer than at 1000 K and 1 bar, and all else is at 0 K. With the Fermi level less than 2.68 eV below the conduction-band bottom its energy is below zero, so it would form until it had pushed the Fermi level back. No growth is in equilibrium with so unstable a crystal. Its own atoms' chemical potentials are on average 0.08 eV higher than those that are used, and one element's may be many times that, which would shift the formation energies, but not the levels.", "Only the nearest neighbours are listed, so longer bonds may be left out. HSE06 often makes so wide a gap too narrow, by a few tenths of an eV or, in the widest, by over 2 eV, so levels may lie further from one edge or both than is given, and one just inside the true gap may be missed. The edges' error also passes into the formation energies of charged states, and of those with a shallow or localised carrier."]}, "run_times": {"this_property": ["Our DFT code, r²SCAN single point (6 atoms, 144 k-points): 2 s on 4 vCPUs (Intel Xeon 6975P-C).", "Our DFT code, HSE06 single point with band energies (6 atoms, 72 k-points, bands at 1 k-point): 7 s on 16 vCPUs (AMD EPYC).", "Our DFT code, r²SCAN single point with band energies (6 atoms, 243 k-points, bands at 4 k-points): 4 s on 4 vCPUs (Intel Xeon 6975P-C).", "Our DFT code, r²SCAN DFPT Γ-point phonons, permittivity and Born charges with their ground state (6 atoms, 144 k-points, further k-points of its own for the field's response): 19 s on 4 vCPUs (AMD EPYC).", "pydefect, finite-size charge corrections, 52 runs: 2 to 3 s each on 4 vCPUs, summing to 1.9 min.", "Its runs, timed or not, include those on the perfect crystal, and any on an element, but not those behind its hull of competing phases."]}}